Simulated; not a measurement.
{"formula": "RbNbV2O8", "space_group": "Pnma", "property": "band gap", "method": {"name": "HSE06, without phonons or spin–orbit coupling, but for the values that name the coupling", "program": "dft", "known_error": "In our tests on 25 oxides of early transition metals to which it gave 2 to 4 eV, HSE06 missed the measured gap, mostly an edge of absorption, by 0.4 eV on average, and was usually too wide."}, "notes": ["HSE06's band edges were sought on its k-mesh, at points where the ground state's bands lie at or near their edges, and where its own levels pointed to a narrower gap. So a place that symmetry doesn't fix is usually taken from those bands, and is only rough.", "Coordinates of k are in the reciprocal axes of the conventional cell."], "values": {"band_gap_eV": 4.0, "gap_type": "indirect, but nearly direct", "valence_top_at": "Γ", "conduction_bottom_at": "near k = (0, 0.26, 0.07)", "least_direct_gap_eV": 4.01, "least_direct_gap_at": "near k = (0, 0.26, 0.07)", "band_gap_with_spin_orbit_eV": 3.99}, "structure": {"cell": {"a": 14.878, "b": 5.598, "c": 9.094}, "sites": [["Rb", "4c", 0.1112, 0.25, 0.0565], ["Nb", "4c", 0.1605, 0.25, 0.5028], ["V", "4c", 0.3369, 0.25, 0.2476], ["V", "4c", 0.4388, 0.25, 0.8164], ["O", "4c", 0.0385, 0.25, 0.5858], ["O", "4c", 0.2828, 0.25, 0.4195], ["O", "4c", 0.4437, 0.25, 0.2733], ["O", "4c", 0.4577, 0.25, 0.6411], ["O", "8d", 0.1246, 0.0032, 0.3602], ["O", "8d", 0.1953, 0.0014, 0.6475]], "relaxed_in": "r²SCAN", "starting_structure": "a calculated one from the Materials Project"}, "ground_state": {"method": "r²SCAN", "program": "dft", "energy_above_hull_meV_per_atom": 0, "band_gap_eV": 2.98, "magnetic_order": "none"}, "notes_on_the_results": {"notes": ["At their nearest, the two edges' k-points lie 0.29 Å⁻¹ apart.", "The gap with spin–orbit coupling is HSE06's, less the 0.01 eV that the coupling takes from the gap in r²SCAN on this structure."]}, "run_times": {"this_property": ["HSE06 single point with band energies (48 atoms, 18 k-points, bands at 8 k-points): 63 s on 32 vCPUs (AMD EPYC).", "r²SCAN+SOC single point with band energies (48 atoms, 12 k-points, with a search for the band edges over many further k-points): 41 s on 16 vCPUs (AMD EPYC).", "Together these used 45 vCPU-minutes.", "Of these, the runs added for a study of the band edges with spin–orbit coupling (methods run: r²SCAN+SOC) used 11 vCPU-minutes.", "A calculation may also rest on runs that weren't added for it."]}}